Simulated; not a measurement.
{"title": "A matched pair for the selective deposition of Ru: Ru(C₆H₆)(chd), with no inhibitor, on Pt(111) and on SiO₂", "precursor": "Ru(C₆H₆)(chd) [(benzene)(1,3-cyclohexadiene)ruthenium]", "co-reactant": "H₂ [hydrogen]", "series": ["Selective deposition: Ru(C₆H₆)(chd) [(benzene)(1,3-cyclohexadiene)ruthenium], with no inhibitor, on two surfaces. The first is each member in turn, and the second is amorphous SiO₂ with 4.1 OH per nm²", "Selective deposition: each precursor, with no inhibitor, on two surfaces. The first is bare Pt(111), and the second is amorphous SiO₂ with 4.1 OH per nm²"], "method": "Plane-wave PAW DFT, on periodic slabs. Learned potentials quenched any glass and proposed the poses and paths, and r²SCAN+rVV10 refined the lowest, so it gives the structures, bond lengths and charges. The other functionals' energies are single points on those structures, with hybrids only where the slab has a gap. A lower pose or path may exist, and only a few sorts of first reaction were searched.", "known_errors": "Such calculations failed our test of whether they predict a measured selectivity. A kinetic rule, which we fixed beforehand, turned their energies into a call of growth on one surface, on the other, or with no selectivity. It was right for 22 of 50 published cases (44%), where always saying “no selectivity” is right for 25. Of the 25 selective cases it got 6 and had 3 backwards, and it called 9 of the other 25 selective. Where all the functionals agreed it was right for 19 of 38. On 24 further cases it got 11, as does that same guess. This tests the slabs, the energies and that rule together, and says nothing of any one energy's accuracy. The simpler comparisons of rates that are given here weren't tested themselves, and neither they nor the methods' agreement should be read as a forecast of whether or where a film grows. Each surface is one small, ideal patch, which is taken to stay as it is. A rate is that of the most reactive site that was found, however scarce, so a face with few such sites can seem as reactive as one with many. Steps, grain boundaries, dirt, later reactions, the precursor's decomposition in the gas and the growth of nuclei are left out, so a ratio of first steps' rates isn't a film's selectivity. This method's transition states missed our check against measurements: r²SCAN+rVV10 put 18 of 19, mostly of small molecules on silicon and metals, lower against the gas than experiments do, and was off by 0.38 eV on average (76% of their mean size, or 3.7 decades in a rate at 250 °C), and rev-vdW-DF2 by 0.30 eV (59%). A second check judged r²SCAN+rVV10's mean errors by pass marks that we fixed beforehand. Its measurements are mostly of small molecules, and its desorptions mostly of weakly bound ones, near 200 K. The 55 free-energy barriers to desorption from metals were 22% off, mostly too high, which passes, but is no better than guessing one value for all (rev-vdW-DF2 was 30% off, mostly too low, and misses). Without Au and Ag r²SCAN+rVV10's error is 32%, which would miss. The 31 on bare oxides and graphite were 18% off, which passes (rev-vdW-DF2 was 29% off, and misses). The 20 prefactors of desorption were 1.5 decades off, mostly too high, which only just passes, but is no better than guessing one value for all. The 16 free-energy barriers to a first reaction on metals were 26% off, mostly too low, which misses (rev-vdW-DF2 was 26% off, mostly too low, and misses). The 14 free-energy barriers to a layer's decomposition on metals were 51% off, mostly too high, which misses, and is no better than guessing one value for all (rev-vdW-DF2 was 50% off, and misses). The worst was four times too high, in a perfect layer that left its fragments no free site, and 3 more layers gave no value. The 10 chances that a precursor reacts at a collision were 4.2 decades off, too high in 8, which misses, and is no better than guessing one value for all (rev-vdW-DF2 was 4.0 decades off, too high in 8, and misses). About half of those references are our estimates from the dose that saturates a face, whereas the calculation is for its best site. The 12 chances that H₂ or CH₄ reacts at a collision with a metal were 1.6 decades off, too high in 12, which passes (rev-vdW-DF2 was 1.0 decades off, too high in 10, and passes). The 43 full layers' densities were 27% off, which misses. On metals the outcome was right for 42 of 43 molecules that react on heating, and 18 of 27 that leave whole, which misses. Another 5 of its slowest cases hadn't ended. No rate was checked for a precursor of Mo, Ru or Hf, on a native oxide, or for any precursor on a layer. The SiO₂ slab isn't in its lowest form. The values here count from the slab as it was prepared, unless they say otherwise.", "definitions": "Energies are electronic ones, in eV, with no zero-point term. A binding energy, a top and a reaction energy count from the surface and the molecule apart, and are negative where they lie lower. A reaction's top is its highest saddle, or what stands in for one, and its products may lie higher still. Its barrier is that top above the whole molecule's bound state, as it's given. No barrier was searched between that state and the gas or a path's start, so the desorption barrier is taken as the binding's size. A reaction's values are those of the site where its path was followed, and its product may lie lower at another. A table of the fastest reaction's rates takes each method's own fastest at each temperature. A star marks what is bound to the surface, and ·H a molecule or ligand that has taken up a hydrogen.", "rates": {"about": "Rates are by transition-state theory, from each named method's energies on r²SCAN+rVV10's structures, with a value for each temperature. The spread is the range of the methods' logarithms. rev-vdW-DF2 and optB88-vdW are close kin, so their agreement shows little. Gases are ideal, with their translation, rigid rotation, symmetry number and spin. Calculated vibrations are r²SCAN+rVV10's harmonic ones, of the whole molecule and of the surface's light atoms that it engages. A small imaginary one counts as real, and any under 50 cm⁻¹ is raised to that. Estimated vibrations come from a rule of ours, which turns a gas's rigid motions into soft vibrations and is fitted to calculated ones, so their prefactors are only typical ones. On 919 calculated states, most of them outside that fit, it misses the free energy's thermal part by 12% on average (about 13-fold in a rate at 280 °C), and by far more with bulky ligands, so it's shifted to match a like calculated state where there is one. Where H₂ meets a precursor's fragment, the estimate for a top or an added product is instead the median of the like calculated ones, which misses those by 7% on average. Every site is taken to cover 0.2 nm², to match the calculated one, to ignore its neighbours and to trap each molecule that strikes it while it's empty. Desorption follows from that by detailed balance. “At once” marks a constant over kT/h, about 10¹³ s⁻¹, where this theory fails and no spread is given. A reaction's rate is how fast an unreacted site is converted for good, if that were its only reaction. A product can fall back until its by-product leaves, or until a further step uses it up, which is assumed to take a second. Only the time that a site spends unreacted is counted, so a rate can exceed that step's. A reaction with no barrier, whose product lies below the bound molecule, is taken straight from the gas, with no wait as that molecule, so its rate is an upper limit. An H atom that splits off an arriving molecule on a metal is assumed not to return. The rate includes the wait for a molecule, so it can't exceed the collisions, and methods that all reach that limit may still differ on the barrier. Tunnelling, other conformers and a weakly bound molecule's free gliding are left out, so the spread isn't the whole error. These are single steps on an ideal face, and not rates of growth.", "celsius": [150, 250, 350], "pressures_Pa": {"precursor": 10, "co-reactant": 100}}, "surfaces": {"Pt(111)": {"is": "bare Pt(111)", "work_function_eV": {"r²SCAN+rVV10": 5.82}}, "SiO₂": {"is": "amorphous SiO₂ with 4.1 OH per nm²", "note": "This is one patch of 1.5 nm² of one glass, whose sites differ from each other and from other patches'. It has strained small rings, and hollows about 5 Å deep.", "slab's_band_edges_from_the_vacuum_eV": {"r²SCAN+rVV10": {"highest_filled": -8.15, "lowest_empty": -1.93}, "HSE06-D3(BJ)": {"highest_filled": -9.09, "lowest_empty": -1.75}}}}, "precursor_on_the_clean_surfaces": {"Pt(111)": {"cell": "1.07 nm², 64 atoms before the gas, 3×3 k-points and 570 eV", "doubts": ["Some of these results are doubtful; see the notes after them."], "whole_molecule": {"held_by": "1 bond between its C and the face's Pt", "shortest_distances_Å": {"its C to the face's Pt": 2.05}, "its_most_stretched_bond": "Ru–C, by 12%", "bader_charge_of_the_bound_molecule_e": 0.55, "binding_energy_eV": {"r²SCAN+rVV10": -1.85, "rev-vdW-DF2": -1.38, "optB88-vdW": -1.5, "spread": "0.47 eV (25%)"}, "vibrations": "calculated", "desorption": {"log10_prefactor_per_second_at_250_C": 18.8, "log10_rate_constant_per_second": {"r²SCAN+rVV10": [-2.8, 1.3, 4.1], "rev-vdW-DF2": [2.7, 5.8, 7.9], "optB88-vdW": [1.3, 4.7, 6.9], "spread": [5.5, 4.5, 3.8]}}}, "fastest_reaction_by_r²SCAN+rVV10_at_250_C": {"equation": "Ru(C₆H₆)(chd) → C₁₂H₁₃Ru* + H*, by C–H scission", "doubts": ["Some of these results are doubtful; see the notes after them."], "sort": "scission of one of its C–H bonds", "lengths_at_its_top_Å": {"C–H, parting": 1.23}, "bader_charge_of_the_gas's_atoms_at_its_end_e": 0.37, "barrier_eV": {"r²SCAN+rVV10": 0.54, "rev-vdW-DF2": 0.56, "optB88-vdW": 0.54, "spread": "0.02 eV (4%)"}, "reaction_energy_eV": {"r²SCAN+rVV10": -3.32, "rev-vdW-DF2": -2.61, "optB88-vdW": -2.5, "spread": "0.82 eV (25%)"}, "vibrations": "calculated", "log10_prefactor_per_second_at_250_C": 12.7, "notes_on_the_results": {"doubts": ["Its saddle is very loose, or another motion's.", "Its reaction energy is that of a lower form of the product, to which no way was calculated."]}}, "log10_rate_of_the_fastest_reaction_per_site_per_second": {"r²SCAN+rVV10": [4.2, 4.2, 4.1], "rev-vdW-DF2": [4.2, 4.1, 4.0], "optB88-vdW": [4.2, 4.2, 4.1], "spread": [0.0, 0.1, 0.1]}, "other_reactions": [{"equation": "Ru(C₆H₆)(chd) → Ru(chd)* + C₆H₆*", "notes_on_the_results": {"doubts": ["No path was found."]}}], "notes_on_the_results": {"doubts": ["The lowest pose, at -2.98 eV in r²SCAN+rVV10, has one of the molecule's own bonds open. It isn't taken as the bound molecule, as a reaction's path opens such a bond on its way. That can be easy, and a molecule that settles in that pose is held more firmly, and may face higher barriers, than is given.", "No result was reached for scission of its Ru–C₆H₆ bond, which might be fast.", "The program warned of the electronic state or energy of the bound molecule (unconfirmed nonmagnetic state)."]}}, "SiO₂": {"cell": "1.45 nm², 101 atoms before the gas, 1×1 k-points and 540 eV", "whole_molecule": {"held_by": "no bond or hydrogen bond, going by distances", "shortest_distances_Å": {"its C to the face's H": 2.11}, "bader_charge_of_the_bound_molecule_e": 0.08, "binding_energy_eV": {"r²SCAN+rVV10": -1.08, "rev-vdW-DF2": -0.96, "optB88-vdW": -1.28, "HSE06-D3(BJ)": -1.19, "ωB97M-V": -1.16, "spread": "0.32 eV (30%)"}, "vibrations": "calculated", "desorption": {"log10_prefactor_per_second_at_250_C": 17.9, "log10_rate_constant_per_second": {"r²SCAN+rVV10": [6.6, 8.8, 10.2], "rev-vdW-DF2": [8.0, 9.9, 11.2], "optB88-vdW": [4.2, 6.8, 8.6], "HSE06-D3(BJ)": [5.3, 7.7, 9.3], "ωB97M-V": [5.6, 8.0, 9.6], "spread": [3.8, 3.1, 2.6]}}}, "fastest_reaction_by_r²SCAN+rVV10_at_250_C": {"equation": "O–H* + Ru(C₆H₆)(chd) → O–Ru(C₆H₆)(chd·H)*", "doubts": ["Its top is the highest structure on the lowest way through all that DFT's search calculated, and may be no true saddle.", "Some of these results are doubtful; see the notes after them."], "sort": "addition of the face's O–H to its chd ligand and its Ru", "lengths_at_its_top_Å": {"O–H, parting": 1.34, "H–C, forming": 1.45, "Ru–O, forming": 3.23}, "bader_charge_of_the_gas's_atoms_at_its_end_e": 0.79, "barrier_eV": {"r²SCAN+rVV10": 0.31, "rev-vdW-DF2": 0.26, "optB88-vdW": 0.26, "HSE06-D3(BJ)": 0.36, "ωB97M-V": 0.37, "spread": "0.11 eV (35%)"}, "reaction_energy_eV": {"r²SCAN+rVV10": -1.37, "rev-vdW-DF2": -1.22, "optB88-vdW": -1.64, "HSE06-D3(BJ)": -1.33, "ωB97M-V": -1.46, "spread": "0.42 eV (31%)"}, "vibrations": "calculated", "log10_prefactor_per_second_at_250_C": 12.4, "notes_on_the_results": {"doubts": ["An approximate top stands in for its transition state, so its rate is rough. By r²SCAN+rVV10 at 250 °C its product mostly falls back, so its rate rests on the assumed further step, and would be higher if that is quicker."]}}, "log10_rate_of_the_fastest_reaction_per_site_per_second": {"r²SCAN+rVV10": [0.0, -3.0, -4.9], "rev-vdW-DF2": [-1.8, -4.4, -6.1], "optB88-vdW": [2.8, -0.4, -2.7], "HSE06-D3(BJ)": [-0.6, -3.3, -5.2], "ωB97M-V": [1.1, -2.0, -4.2], "spread": [4.6, 4.0, 3.4]}, "other_reactions": [{"equation": "O–H* + Ru(C₆H₆)(chd) → O–Ru(chd)(C₆H₆·H)*", "doubts": ["Some of these results are doubtful; see the notes after them."], "r²SCAN+rVV10": {"reaction_energy_eV": -0.51}, "notes_on_the_results": {"doubts": ["At 250 °C its product mostly falls back.", "Another proposed path, which might be lower, came to nothing in DFT.", "A path with a saddle 0.33 eV lower was passed over, for its poorer product or its other stages.", "Its reaction energy is that of a lower form of the product, to which no way was calculated."]}}, {"equation": "Ru(C₆H₆)(chd) → Ru(C₆H₆)* + chd, with further changes of bonds", "doubts": ["Its rate, and any one energy for its whole equation, let the by-product leave as the product takes its settled form, which has more bonds to the face. No barrier to that was searched for, so the rate is an upper limit."], "r²SCAN+rVV10": {"reaction_energy_with_the_by_product_in_the_gas_eV": 1.05}, "notes_on_the_results": {"doubts": ["Bonds other than its own changed too, and the energies include that."]}}]}}, "co_reactant_on_the_clean_surface": {"Pt(111)": {"cell": "1.07 nm², 64 atoms before the gas, 3×3 k-points and 570 eV", "doubts": ["Some of these results are doubtful; see the notes after them."], "whole_molecule": {"held_by": "no bond or hydrogen bond, going by distances", "shortest_distances_Å": {"its H to the face's Pt": 2.55}, "bader_charge_of_the_bound_molecule_e": -0.01, "binding_energy_eV": {"r²SCAN+rVV10": -0.08, "rev-vdW-DF2": -0.05, "optB88-vdW": -0.07, "spread": "0.03 eV"}, "vibrations": "calculated", "desorption": {"log10_prefactor_per_second_at_250_C": 11.1, "log10_rate_constant_per_second": {"r²SCAN+rVV10": [11.1, 11.1, 11.1], "rev-vdW-DF2": [11.4, 11.4, 11.3], "optB88-vdW": [11.2, 11.2, 11.2], "spread": [0.3, 0.3, 0.2]}}}, "fastest_reaction_by_r²SCAN+rVV10_at_250_C": {"equation": "H₂ → H* + H* (one of its paths)", "doubts": ["Some of these results are doubtful; see the notes after them."], "sort": "a reaction in which its H–H bond parts", "bader_charge_of_the_gas's_atoms_at_its_end_e": -0.01, "reaction_energy_eV": {"r²SCAN+rVV10": -1.05, "rev-vdW-DF2": -0.78, "optB88-vdW": -0.69, "spread": "0.36 eV (34%)"}, "vibrations": "calculated", "notes_on_the_results": {"doubts": ["No barrier was found on the path to its product. By r²SCAN+rVV10 at 250 °C its H could return within a second, so its rate holds only if that H is carried off."]}}, "log10_rate_of_the_fastest_reaction_per_site_per_second": {"r²SCAN+rVV10": [6.3, 6.2, 6.2], "rev-vdW-DF2": [6.3, 6.2, 6.2], "optB88-vdW": [6.3, 6.2, 6.2], "spread": [0.0, 0.0, 0.0]}, "other_reactions": [{"equation": "H₂ → H* + H* (one of its paths)", "doubts": ["Some of these results are doubtful; see the notes after them."], "r²SCAN+rVV10": {"top_eV": -0.06, "reaction_energy_eV": -1.05}, "notes_on_the_results": {"doubts": ["Its saddle is very loose, or another motion's."]}}], "notes_on_the_results": {"doubts": ["The program warned of the electronic state or energy of the bound molecule (unconfirmed nonmagnetic state)."]}}}, "comparison": {"about": "These are calculated steps on ideal slabs, and no forecast of whether or where a film grows, even where the methods agree. A rule that we built on such steps called 22 of 50 published cases of selective deposition rightly (44%), where always saying “no selectivity” gets 25. What follows comes from the same states as the rates above. The precursor's uptake is how often an empty site gains it for at least a second. Where the bound molecule stays that long, every collision is assumed to count, less any that a calculated saddle before that state turns back. Otherwise it's the collisions times the chance of its likeliest reaction that leaves its central atom there. It has a range where a product can fall back or carry that atom off, or where the whole molecule, if it ignored its neighbours, would fill most sites but leaves within a second, as the further step that uses that state up takes a second or no time. Where r²SCAN+rVV10 has a by-product leave within that second, its calculated exit is the further step, and gives no range.", "log10_of_the_precursor's_uptake_on_Pt(111)_over_that_on_SiO₂": {"r²SCAN+rVV10": ["0.0 to 4.2", "0.0 to 7.1", "0.1 to 9.0"], "rev-vdW-DF2": ["0.0 to 6.0", "0.0 to 8.6", "0.2 to 10.2"], "optB88-vdW": ["0.0 to 1.1", "0.0 to 4.5", "0.0 to 6.8"], "spread": [4.9, 4.1, 3.4]}, "at_250_C": "By r²SCAN+rVV10, on Pt(111) the precursor is taken up by reacting (Ru(C₆H₆)(chd) → C₁₂H₁₃Ru* + H*, by C–H scission), at about 10^4 s⁻¹. On SiO₂ the precursor is taken up by reacting (O–H* + Ru(C₆H₆)(chd) → O–Ru(C₆H₆)(chd·H)*), at very roughly 10^-3 s⁻¹, or at very roughly 10^4 s⁻¹ if that product, which can fall back, is used up at once. On SiO₂ the top is approximate, so the rate is rough. On SiO₂ that reaction may have an easier way than the one that is given, so the rate may be too low. Its calculated uptake is left undecided between the two by all 3 methods."}, "run_times": {"about": "Measured hours of all the calculations that this pair draws on, most of which other records share. A card is a GPU.", "programs": ["dft", "dft", "PET-MAD-S 1.6.0", "dft-python", "simple-dftd3 1.7"], "r²SCAN+rVV10": {"core_hours": 1728.72, "card_hours": 0.15}, "rev-vdW-DF2": {"core_hours": 77.36}, "optB88-vdW": {"core_hours": 77.4}, "HSE06-D3(BJ)": {"core_hours": 22.27, "card_hours": 0.12}, "ωB97M-V": {"core_hours": 101.59, "card_hours": 0.22}, "searches, and other runs": {"core_hours": 386.84, "card_hours": 0.29}}}